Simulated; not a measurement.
{"formula": "GaAs", "crystal": "GaAs", "space_group": "F-43m", "property": "how much a point defect lowers the lattice thermal conductivity", "of": {"defect": "Zn between the atoms", "charge": 2, "unpaired_electrons": 0, "masses_amu": {"Zn": 65.4}, "1e20_per_cm3_as_percent_of_the_atoms": 0.23}, "series": ["Defects between the atoms in GaAs, at a charge of +2, as scatterers of heat", "Zn between the atoms in GaAs, at each charge, as a scatterer of heat", "Zn between the atoms in different crystals, at a charge of +2, as a scatterer of heat"], "method": {"programs": "VASP 6.6.1 for the forces, phono3py 4.13 for three-phonon scattering and the Boltzmann equation, FourPhonon 1.3 for four-phonon scattering, and our own scripts for the sum over the three lowest branches, isotope scattering (by Tamura's formula), relaxations, force constants and T-matrix", "steps": ["The defect's spin and starting structure were taken from a separate search of ours in VASP, among several structures. By that search's energies in r²SCAN, set against HSE06's band edges, this is its stable charge for Fermi levels from 0 to 0.7 eV above the valence-band top, in a gap of 1.36 eV.", "It was relaxed in r²SCAN in supercells of 64 and 216 sites, and from r²SCAN's structure in HSE06 and in PBEsol in 64, each at that method's own lattice constants, in a uniform background charge. Since one k-point can distort a defect in the small supercell, r²SCAN relaxed it there with 4 symmetric ones, and the force that one alone then leaves was taken out of the other two methods' relaxations. Its distances and stretching constants are given for the large supercell in r²SCAN, and for the small one in the other two.", "In each of those, force constants were calculated for the guest and its first neighbours, and for any far-moved or spin-bearing atoms and their neighbours, by moves of ±0.02 Å, with symmetry used for equivalent atoms. HSE06 and PBEsol take the change from the small supercell to the large one from r²SCAN. Further out, to about 11 Å, the change in the force constants comes from the defect's strain and the pure crystal's third-order constants.", "Each phonon's rate of scattering is the T-matrix's, which holds to all orders for one defect in an endless crystal (after Mingo and others, 2010). It's averaged over the defect's orientations, multiplied by the concentration, and added to the phonon's other rates. A rate that is given for a frequency is a weighted mean over the phonons within about 12% of it, each scaled to it as the fourth power (or within about 20% and as the square, for the pure crystal's). So near a sharp resonance it can be far from the rate at that very frequency. Mass and bonds interfere, so their separate parts don't add up to the whole. A resonance here is a frequency at which one scattering channel's phase shift rises through an odd multiple of π/2, where that channel scatters as strongly as it can. It may be sharp or very broad, and is counted only if the shift goes on by at least 0.1π before it falls back. The shifts are found with the crystal's spectrum smoothed over about 0.2% of its highest frequency, so a resonance that needs a sharper feature of that spectrum, such as a flat band's edge, isn't counted. In 200 tests on coarser grids of frequencies and wavevectors, 96% gave the same result within 3%. In the others the lowest resonance moved by up to 60%, or was found on only one grid.", "The pure crystal was relaxed in each method, at 0 K and with no thermal expansion. HSE06's was relaxed in r²SCAN with the hybrid's change in the forces and stress added, as found in a supercell of 64 atoms.", "Its harmonic force constants come from moving each atom by ±0.02 Å, in r²SCAN in a supercell of 216 atoms. HSE06's and PBEsol's are those, plus the method's own difference from r²SCAN in 64 atoms. Each supercell has one k-point, away from Γ, and a cutoff of 420 eV. The host's Ga has its d shell in the PAW core. The dipoles' long-range part has VASP's Born charges in PBEsol, and the electronic permittivity in r²SCAN from our DFT code. It's multiplied by 1.01 in HSE06 and 0.88 in PBEsol, as fitted to their distant force constants.", "Its third- and fourth-order constants were fitted to the forces in small, randomly shaken supercells, in r²SCAN and in PBEsol. HSE06 has no fit of its own. It takes r²SCAN's, with the third order multiplied by 1.03, the ratio of the two methods' cubic forces in one shaken supercell.", "The conductivity is the lattice's alone, with three-phonon, four-phonon and natural isotope scattering, and is a mean over directions unless one is named. Relaxation times were summed over a mesh of 29,791 wavevectors, except in the three lowest branches, which our own script summed over 6,000 distinct ones that crowd towards Γ. There the three- and four-phonon rates are interpolated, with the three-phonon ones near Γ calculated on meshes two and four times as fine. For longer waves than were calculated, both are taken to fall as the square of the frequency. What the full solution of the Boltzmann equation adds to the relaxation times' result was taken from a mesh of 9,261 wavevectors, and the tunnelling between branches was added."], "known_error": "This method missed our pass mark against measurements at 300 K. For 11 impurities that give few free carriers, r²SCAN's added thermal resistivity is typically off by a factor of 1.6, either way, where the mark was 1.5. The worst three are off by 2.5 to 3, and the conductivity itself typically by 22%. Of 21 pairs of their samples that differ clearly, 15 are in the right order. A twelfth impurity gave no result. No interstitial is in that check. It's much worse for dopants that give free carriers. For five in Si, 3C-SiC and GaN, the measured added resistivity is typically four times r²SCAN's, and can be far more, probably because the carriers' own scattering is left out. So these values aren't those of a crystal with that many free carriers. The change in the force constants is cut off beyond the nearest atoms, in every method alike. Against r²SCAN's own forces for a frozen sound wave, on ten dopants, that put the bonds' part of the scattering off by about 10% in the middle of the acoustic band, and by a typical factor of 1.5 (2.7 at worst) at the lowest frequencies tested, either way. Against published calculations of 12 defects, r²SCAN's added resistivity is within 40% for nine. For three shallow dopants it's about two to four times smaller than theirs, which we haven't explained."}, "results": {"r²SCAN": {"mean_conductivity_at_300_K_without_free_carriers_W_per_m_K": {"pure": 43.2, "1e17 per cm³": 43.1, "1e18 per cm³": 42.6, "1e19 per cm³": 38.6, "1e20 per cm³": 25.0, "1e21 per cm³": 11.2}, "defects_per_cm3_that_lower_it_by": {"a tenth": 9.4e+18, "half": 1.6e+20}, "with_1e20_defects_per_cm3": {"fall_at_300_K_percent": 42, "added_thermal_resistivity_at_300_K_m_K_per_kW": 17, "conductivity_at_300_K_with_part_of_the_scattering_W_per_m_K": {"the change of the bonds alone, as if the guest had no mass": 29.2}, "other_conductivities_W_per_m_K": {"at 200 K": {"pure": 70.5, "with_defects": 34.9}, "at 400 K": {"pure": 30.7, "with_defects": 19.7}, "at 600 K": {"pure": 19.0, "with_defects": 13.8}, "with boundaries that limit free paths to 20 nm, at 300 K": {"pure": 7.19, "with_defects": 5.29}, "with boundaries that limit free paths to 100 nm, at 300 K": {"pure": 16.6, "with_defects": 9.96}, "with boundaries that limit free paths to 1000 nm, at 300 K": {"pure": 31.2, "with_defects": 16.7}}, "below_which_half_of_the_heat_is_carried_by_relaxation_times_at_300_K": {"frequency_THz": {"pure": 1.8}, "free_path_nm": {"pure": 190}}, "mean_scattering_rates_of_phonons_at_300_K_per_ns": {"0.5 THz": {"by_the_defects": 0.025, "by_their_bonds_alone": 0.012, "in_the_pure_crystal": 2.2}, "1 THz": {"by_the_defects": 0.79, "by_their_bonds_alone": 0.28, "in_the_pure_crystal": 4.8}, "1.5 THz": {"by_the_defects": 23, "by_their_bonds_alone": 4.3, "in_the_pure_crystal": 9.0}, "2 THz": {"by_the_defects": 83, "by_their_bonds_alone": 61, "in_the_pure_crystal": 30}, "3 THz": {"by_the_defects": 38, "by_their_bonds_alone": 30, "in_the_pure_crystal": 49}, "4 THz": {"by_the_defects": 46, "by_their_bonds_alone": 86, "in_the_pure_crystal": 85}}}, "lowest_resonance": {"frequency_THz": 3.5}, "the_guest's_neighbours": [{"to": "4 As", "distance_Å": 2.51, "stretching_constant_eV_per_Å2": 3.2}, {"to": "6 Ga", "distance_Å": 2.94, "stretching_constant_eV_per_Å2": 1.4}], "principal_stiffnesses_against_moving_that_atom_alone_eV_per_Å2": {"Zn": [4.7, 4.7, 4.7]}}, "HSE06": {"mean_conductivity_at_300_K_without_free_carriers_W_per_m_K": {"pure": 46.9, "1e17 per cm³": 46.9, "1e18 per cm³": 46.3, "1e19 per cm³": 42.0, "1e20 per cm³": 27.1, "1e21 per cm³": 12.2}, "defects_per_cm3_that_lower_it_by": {"a tenth": 9.5e+18, "half": 1.6e+20}, "with_1e20_defects_per_cm3": {"fall_at_300_K_percent": 42, "added_thermal_resistivity_at_300_K_m_K_per_kW": 16, "conductivity_at_300_K_with_part_of_the_scattering_W_per_m_K": {"the change of the bonds alone, as if the guest had no mass": 31.6}, "other_conductivities_W_per_m_K": {"at 200 K": {"pure": 76.5, "with_defects": 37.9}, "at 400 K": {"pure": 33.4, "with_defects": 21.4}, "at 600 K": {"pure": 20.8, "with_defects": 15.0}, "with boundaries that limit free paths to 20 nm, at 300 K": {"pure": 7.42, "with_defects": 5.42}, "with boundaries that limit free paths to 100 nm, at 300 K": {"pure": 17.3, "with_defects": 10.3}, "with boundaries that limit free paths to 1000 nm, at 300 K": {"pure": 33.3, "with_defects": 17.7}}, "below_which_half_of_the_heat_is_carried_by_relaxation_times_at_300_K": {"frequency_THz": {"pure": 1.8}, "free_path_nm": {"pure": 220}}, "mean_scattering_rates_of_phonons_at_300_K_per_ns": {"0.5 THz": {"by_the_defects": 0.022, "by_their_bonds_alone": 0.01, "in_the_pure_crystal": 1.9}, "1 THz": {"by_the_defects": 0.65, "by_their_bonds_alone": 0.23, "in_the_pure_crystal": 4.4}, "1.5 THz": {"by_the_defects": 13, "by_their_bonds_alone": 3.0, "in_the_pure_crystal": 7.9}, "2 THz": {"by_the_defects": 89, "by_their_bonds_alone": 55, "in_the_pure_crystal": 27}, "3 THz": {"by_the_defects": 40, "by_their_bonds_alone": 33, "in_the_pure_crystal": 50}, "4 THz": {"by_the_defects": 59, "by_their_bonds_alone": 75, "in_the_pure_crystal": 70}}}, "lowest_resonance": {"frequency_THz": 3.6}, "the_guest's_neighbours": [{"to": "4 As", "distance_Å": 2.51, "stretching_constant_eV_per_Å2": 3.3}, {"to": "6 Ga", "distance_Å": 2.93, "stretching_constant_eV_per_Å2": 1.6}], "principal_stiffnesses_against_moving_that_atom_alone_eV_per_Å2": {"Zn": [5.0, 5.0, 5.0]}}, "PBEsol": {"mean_conductivity_at_300_K_without_free_carriers_W_per_m_K": {"pure": 36.9, "1e17 per cm³": 36.9, "1e18 per cm³": 36.4, "1e19 per cm³": 33.0, "1e20 per cm³": 22.2, "1e21 per cm³": 10.6}, "defects_per_cm3_that_lower_it_by": {"a tenth": 9.2e+18, "half": 1.9e+20}, "with_1e20_defects_per_cm3": {"fall_at_300_K_percent": 40, "added_thermal_resistivity_at_300_K_m_K_per_kW": 18, "conductivity_at_300_K_with_part_of_the_scattering_W_per_m_K": {"the change of the bonds alone, as if the guest had no mass": 25.3}, "other_conductivities_W_per_m_K": {"at 200 K": {"pure": 61.0, "with_defects": 31.6}, "at 400 K": {"pure": 26.2, "with_defects": 17.3}, "at 600 K": {"pure": 16.1, "with_defects": 11.9}, "with boundaries that limit free paths to 20 nm, at 300 K": {"pure": 6.14, "with_defects": 4.59}, "with boundaries that limit free paths to 100 nm, at 300 K": {"pure": 13.6, "with_defects": 8.43}, "with boundaries that limit free paths to 1000 nm, at 300 K": {"pure": 25.8, "with_defects": 14.3}}, "below_which_half_of_the_heat_is_carried_by_relaxation_times_at_300_K": {"frequency_THz": {"pure": 1.6}, "free_path_nm": {"pure": 250}}, "mean_scattering_rates_of_phonons_at_300_K_per_ns": {"0.5 THz": {"by_the_defects": 0.031, "by_their_bonds_alone": 0.015, "in_the_pure_crystal": 1.9}, "1 THz": {"by_the_defects": 1.2, "by_their_bonds_alone": 0.4, "in_the_pure_crystal": 5.0}, "1.5 THz": {"by_the_defects": 74, "by_their_bonds_alone": 18, "in_the_pure_crystal": 11}, "2 THz": {"by_the_defects": 71, "by_their_bonds_alone": 56, "in_the_pure_crystal": 44}, "3 THz": {"by_the_defects": 45, "by_their_bonds_alone": 42, "in_the_pure_crystal": 70}, "4 THz": {"by_the_defects": 48, "by_their_bonds_alone": 130, "in_the_pure_crystal": 130}}}, "lowest_resonance": {"frequency_THz": 3.2}, "the_guest's_neighbours": [{"to": "4 As", "distance_Å": 2.52, "stretching_constant_eV_per_Å2": 3.1}, {"to": "6 Ga", "distance_Å": 2.93, "stretching_constant_eV_per_Å2": 1.4}], "principal_stiffnesses_against_moving_that_atom_alone_eV_per_Å2": {"Zn": [4.5, 4.5, 4.5]}}}, "agreement": "At 300 K, 1e20 of these defects per cm³ lower the mean conductivity by 42% in r²SCAN, 42% in HSE06 and 40% in PBEsol. So the methods agree closely on the added resistivity, whose largest value is 1.16 times the smallest. The lowest resonance is at 3.5 THz in r²SCAN, 3.6 THz in HSE06 and 3.2 THz in PBEsol.", "structure": {"host": {"cell_in_Å": {"r²SCAN": {"a": 5.672}, "HSE06": {"a": 5.667}, "PBEsol": {"a": 5.683}}, "sites_in_r²SCAN": [["Ga", "4a", 0.0, 0.0, 0.0], ["As", "4c", 0.25, 0.25, 0.25]], "starting_structure": "a measured one from the Crystallography Open Database"}, "the_guest's_place_in_r²SCAN_as_fractions_of_the_cell": [0.0, 0.0, 0.5], "nearby_atoms_in_r²SCAN_in_Å_from_the_guest_with_x_along_a_and_y_in_the_plane_of_a_and_b": [["Zn", 0.0, 0.0, 0.0], ["As", -1.45, 1.45, 1.45], ["As", 1.45, -1.45, 1.45], ["As", -1.45, -1.45, -1.45], ["As", 1.45, 1.45, -1.45], ["Ga", 0.0, 0.0, 2.94], ["Ga", -2.94, 0.0, 0.0], ["Ga", 0.0, 2.94, 0.0], ["Ga", 0.0, -2.94, 0.0], ["Ga", 2.94, 0.0, 0.0], ["Ga", 0.0, 0.0, -2.94]]}, "notes": {"on all the methods": ["These values are for this defect alone, spread at random, with no clusters or precipitates. The higher concentrations may be far more than the crystal can dissolve.", "A charged defect comes with free carriers or with other defects that balance its charge, and their own scattering is left out, as is any heat that carriers conduct. For a shallow dopant, the free carriers can scatter more than the dopant does.", "The charge's pull on the ions is included only within the supercell. In 16 tests in r²SCAN, carrying it on to 11 Å by Coulomb's law typically raised the added resistivity by about 10% (from −4 to +21%), so it's probably a little low here, unless other charges screen that pull. The rates at the lowest frequencies typically rose by half, and at most nearly threefold, while some others fell. In 56 more tests it moved the lowest resonance by over 10% in about a tenth, and at most by a factor of two.", "Spin–orbit coupling is left out.", "In r²SCAN, the added resistivity at 1e20 per cm³ changes by 1.1% without the finest mesh of wavevectors, by relaxation times.", "The pure crystal's own force constants and scattering rates were calculated once beforehand, in 113 core-hours, which the runs below leave out.", "VASP prints its BRMIX warning once in a charged cell's first, rough run, since that starts from neutral atoms' density. That one is harmless."]}, "run_times": ["r²SCAN relaxation in VASP, 2 runs (65 to 217 atoms): 547 to 1,352 s each on 32 vCPUs (Intel Xeon).", "r²SCAN relaxation in VASP (65 atoms): 299 s on 16 vCPUs (Intel Xeon).", "r²SCAN force constants in VASP (65 atoms): 786 s on 16 vCPUs (AMD EPYC).", "the change in the force constants, and the supercell's stability, 4 runs: 1 to 3 s each on 4 vCPUs (AMD EPYC, Intel Xeon).", "r²SCAN force constants in VASP, 3 runs (217 atoms): 918 to 1,626 s each on 32 vCPUs (AMD EPYC, Intel Xeon).", "the T-matrix, and the Boltzmann equation in phono3py, 3 runs: 268 to 400 s each on 16 vCPUs (AMD EPYC).", "the scattering's phase shifts, for any resonances, 3 runs: 59 to 83 s each on 16 vCPUs (AMD EPYC, Intel Xeon).", "HSE06 relaxation in VASP (65 atoms): 255 s on 16 vCPUs (AMD EPYC).", "HSE06 force constants in VASP (65 atoms): 1,949 s on 16 vCPUs (AMD EPYC).", "PBEsol relaxation in VASP (65 atoms): 59 s on 16 vCPUs (AMD EPYC).", "PBEsol force constants in VASP (65 atoms): 257 s on 16 vCPUs (Intel Xeon)."]}